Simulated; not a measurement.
{"formula": "Ce3Pr2TbN6", "space_group": "C2/m", "property": "band gap", "method": {"name": "HSE06, without phonons or spin–orbit coupling", "program": "our DFT code", "known_error": "In our tests HSE06 left no gap in two magnets that are measured to have one of about 1 eV or more."}, "notes": ["The calculation keeps the crystal's symmetry, so it could miss a gap that needs orbitals or charges to order, or atoms to pair.", "The remaining notes are on the crystal's structure and ground state.", "Pr and Tb are calculated as trivalent, with their 4f electrons held in the core, so those moments and levels are left out. Their PAW files are pslibrary's, regenerated with an added f projector that was set by agreement with VASP.", "r²SCAN leaves the 4f electron of trivalent Ce at the Fermi level, which can make an insulator a metal. A partly filled 4f shell has several states in r²SCAN, and a calculation can end in one that is up to 0.1 eV per atom above the lowest.", "r²SCAN can give a metal moments that are too large, or that the real one lacks, and can choose the wrong order."], "values": {"band_gap_eV": 0.0, "sizes_of_the_largest_moments_within_atomic_spheres_μB": {"Ce": 0.78}}, "structure": {"cell": {"a": 6.234, "b": 10.8, "c": 6.227, "beta": 109.47}, "sites": [["Ce", "2a", 0, 0, 0], ["Ce", "4g", 0, 0.3346, 0], ["Pr", "4h", 0, 0.1668, 0.5], ["Tb", "2d", 0, 0.5, 0.5], ["N", "4i", 0.2644, 0, 0.7599], ["N", "8j", 0.2471, 0.3391, 0.7587]], "relaxed_in": "r²SCAN", "starting_structure": "a calculated one from the Alexandria database"}, "ground_state": {"method": "r²SCAN", "program": "our DFT code", "energy_above_hull_meV_per_atom": 10, "band_gap_eV": 0.0, "magnetic_order_without_the_4f_moments_of_Pr_and_Tb": "antiferromagnetic"}, "run_times": {"this_property": ["Our DFT code, HSE06 single point with band energies, 2 runs (24 atoms, 45 k-points, bands at 11 k-points, spin-polarised): 47 to 48 min each on 32 vCPUs (Intel Xeon).", "Our DFT code, PBEsol+U single point, 2 runs (24 atoms, 9 k-points, spin-polarised): 33 to 49 s each on 4 vCPUs (Intel Xeon).", "Our DFT code, PBEsol+U search for the lowest filling of the orbitals (24 atoms, 9 k-points, spin-polarised, light settings): 2.5 min on 4 vCPUs (Intel Xeon).", "Together these used 51 vCPU-hours."]}}